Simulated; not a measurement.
{"formula": "LiGe2O2(AsO4)", "space_group": "C2/c", "property": "band gap", "method": {"name": "HSE06, without phonons or spin–orbit coupling, but for the values that name the coupling", "program": "dft", "known_error": "In our tests on crystals other than halides to which it gave 4 to 6 eV, HSE06 missed 14 measured band gaps by 0.4 eV on average, nearly always too narrow, and 28 edges of absorption by as much, either way."}, "notes": ["HSE06's band edges were sought on its k-mesh, at points where the ground state's bands lie at or near their edges, and where its own levels pointed to a narrower gap. So a place that symmetry doesn't fix is usually taken from those bands, and is only rough.", "Coordinates of k are in the reciprocal axes of the conventional cell."], "structure": {"cell": {"a": 10.077, "b": 8.828, "c": 5.453, "beta": 106.18}, "sites": [["Li", "4e", 0, 0.1033, 0.25], ["Ge", "8f", 0.2135, 0.4006, 0.2289], ["As", "4e", 0, 0.7468, 0.25], ["O", "8f", 0.1032, 0.1085, 0.651], ["O", "8f", 0.1311, 0.2316, 0.1177], ["O", "8f", 0.161, 0.4565, 0.4969]], "relaxed_in": "r²SCAN", "starting_structure": "a calculated one from the Alexandria database"}, "values": {"band_gap_eV": 4.67, "gap_type": "indirect, but nearly direct", "valence_top_at": "near k = (0.65, 0, 0.15)", "conduction_bottom_at": "zone-boundary point k = (1, 0, 0)", "least_direct_gap_eV": 4.68, "least_direct_gap_at": "zone-boundary point k = (1, 0, 0)", "band_gap_with_spin_orbit_eV": 4.67}, "ground_state": {"method": "r²SCAN", "program": "dft", "energy_above_hull_meV_per_atom": 49, "band_gap_eV": 3.74, "magnetic_order": "none"}, "notes_on_the_results": {"notes": ["At their nearest, the two edges' k-points lie 0.25 Å⁻¹ apart.", "Spin–orbit coupling doesn't change the gap in r²SCAN on this structure, and so is taken not to change HSE06's."]}, "run_times": {"this_property": ["HSE06 single point with band energies (20 atoms, 30 k-points, bands at 6 k-points): 25 s on 16 vCPUs (Intel Xeon).", "r²SCAN+SOC single point with band energies (20 atoms, 45 k-points, with a search for the band edges over many further k-points): 17 s on 16 vCPUs (Intel Xeon).", "Together these used 11 vCPU-minutes.", "Of these, the runs added for a study of the band edges with spin–orbit coupling (methods run: r²SCAN+SOC) used 4.5 vCPU-minutes.", "A calculation may also rest on runs that weren't added for it."]}}